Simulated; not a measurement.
{"step": "Rh(EtCp)(chd)* → Rh(cyclo[C(CHCH3)CHCHCHCH])(chd)* + H*", "covered_by": "(EtCp)*, 2 in the cell, or 1.3 a nm²", "abbreviations": {"EtCp": "ethylcyclopentadienyl, C7H9", "chd": "1,3-cyclohexadiene, C6H8"}, "face": "Rh(111)", "about": "Part of a network of reactions for the thermal atomic layer deposition of Rh on itself. The slab was cut from the crystal at rev-vdW-DF2's lattice (a = 3.811 Å), and is 6.6 Å thick, with its lowest 50% of atoms held. In rev-vdW-DF2's tests of this slab with Cl, CO and an adatom, a finer k-mesh than the energies' moved an energy of adsorption by up to 0.01 eV (0.6%), a wider cell (where the site was the same) by 0.04 eV (2.1%), and more held layers by 0.06 eV (3.0%), where the percentages are of those energies' mean size. The clean slab has no moment in rev-vdW-DF2, but r²SCAN+rVV10 has a magnetic state that is 3 meV an atom lower, which isn't used.", "method": "Plane-wave PAW DFT in our DFT code. rev-vdW-DF2 made the structures and vibrations, from starts that learned potentials proposed, and r²SCAN+rVV10, optB88-vdW and RPBE are single points on those structures. optB88-vdW is close kin to rev-vdW-DF2, so their agreement shows little. RPBE has no dispersion, so it binds large fragments too weakly, to the slab and to each other. A star marks what is adsorbed. Energies are electronic, with no zero-point energy unless they say so. PET-MAD ran with D3 dispersion. The slab is Rh100, with its lowest 50 atoms held, in a cell of 1.57 nm² by 27.5 Å, with a dipole correction. Its k-mesh is 2×2 shifted for structures and 3×3 for energies, which are extrapolated from a Gaussian smearing of 0.2 eV. Each energy had a search for lower electronic states. rev-vdW-DF2's also tested for a magnet, and the other methods have spin only where it found one. In a bond or a structure the slab's atoms are marked (s) and the layer's (l), and z is from the slab's highest atom under the layer alone. Atoms count as bonded within 1.22 times the sum of their covalent radii plus 0.1 Å, and hollows of different stacking aren't told apart. Wavenumbers are with the slab held still, so by the reduced mass the stretch of a bond to one of its atoms is too low, by up to about half where that atom is much the lighter. The layer is held still too, so the stretch of a heavy atom's bond to one of its light atoms can be several times too low. The layer's copies are spectators, and whatever the equation names is added to them. Every structure has that same count, which stay whole on the slab but are arranged anew, and its energy is taken against the layer alone, as its own search arranged it, which needn't be the lowest way. What is added can squeeze the spectators into the rest of a small cell, which can cost more than on a wide face at this coverage. Only a metal atom that is added, bare or in a complex, may bond to spectators, and not if one of its ligands is their like. Any other bond to one counts as another species, and so as another step. Whether such a layer would form, or last at a process's temperature, isn't tested here. Each reactant and product is at its lowest found, in a cell of its own with the whole layer. But Rh(EtCp)(chd)* was sought by landing the free molecule, so a lower form may lie behind a barrier. A path may pass through such a form, and the values still count from the given one.", "the_layer_alone_in_rev-vdW-DF2": {"copies_by_their_bonds": {"C to 1 Rh (×5)": 2}}, "search": "The learned potential PET-MAD began 18 scans and 40 guesses with the bonds half made, tried tops in 64 further arrangements of the spectators, and refined the lowest. DFT tried 3 of its lowest paths, and a lower one may exist. Moves between sites, of the spectators too, are taken to be faster than the step.", "known_errors": ["Against 15 barriers of small molecules on Ru, Rh, Ir and NiAl, derived from measurements (three are those of functionals that match molecular beams, one of them RPBE), the mean absolute error was 0.41 eV (46% of the mean size) in rev-vdW-DF2, 0.50 (55%) in r²SCAN+rVV10, 0.35 (39%) in optB88-vdW and 0.16 (18%) in RPBE. On average rev-vdW-DF2 put the 7 from the gas 0.56 eV (77%) too low, the 5 splittings on the surface 0.29 eV (31%) too low and the 3 recombinations 0.28 eV (22%) too high. In rev-vdW-DF2, 29 differences between them of over 0.2 eV (0.87 on average) were 58% off, and 86% had the right sign. So rev-vdW-DF2 missed our pass mark (0.2 eV and 25%, with differences under 50% off and 85% right in sign). RPBE met it. Trends between faces are barely tested. No measured case had a halogen, a precursor or a large ligand, or was on Mo or a silicide.", "In all 26 whole reactions that were checked against tabulated enthalpies (of metal halides, carbonyls and RuO₄), all four methods put the way from the gaseous precursor to the film too far uphill, by a mean 1.6 to 1.9 eV a molecule (47% to 57% of the mean size). Their spread doesn't show this error, and how it's shared among the steps is unknown.", "That check is of clean faces. Among spectators only two values were checked, water's binding among O on Ru and CO's barrier to burning among O on Rh (with 0.44 of a layer, against the measured 0.5), and the mean absolute error was 0.18 eV (20% of the mean size) in rev-vdW-DF2, 0.33 (37%) in r²SCAN+rVV10, 0.18 (21%) in optB88-vdW and 0.27 (30%) in RPBE. These are too few for a pass.", "A lower arrangement may exist. A fragment that is no step's reactant has seldom had such a start.", "Of 161 random states and tops on covered faces, a search twice as long from another seed found one lower by over 0.1 eV for 29 (18%), by 1.12 eV at most, and only a higher one for 25. It found one for 1 of the 2 that had none.", "In 14 random cases with no spin in the narrower cells, VASP's r²SCAN+rVV10 gave the saddles' heights over their two ends within 0.008 eV of this program's on average (1.0% of their mean size), and 0.04 eV at worst."], "outcome": "The top is a saddle that was converged on DFT's forces, with a negative curvature along its mode. DFT relaxations from its two sides gave the structures before and after it. Those could stop at 0.05 eV/Å, so either may be a shelf and no true minimum.", "top_above_the_reactants_eV": {"covered": {"rev-vdW-DF2": 0.41, "r²SCAN+rVV10": 0.38, "optB88-vdW": 0.53, "RPBE": 0.71, "range": "0.33 eV, 65% of their mean size (0.15 eV without RPBE)"}, "clean": {"rev-vdW-DF2": 0.36, "r²SCAN+rVV10": 0.32, "optB88-vdW": 0.45, "RPBE": 0.55}}, "top_above_the_free_molecule_eV": {"covered": {"rev-vdW-DF2": -0.77, "r²SCAN+rVV10": -1.17, "optB88-vdW": -0.8, "RPBE": 1.68, "range": "2.85 eV, 258% of their mean size (0.40 eV without RPBE)", "signs": "differ, but only by RPBE's"}, "clean": {"rev-vdW-DF2": -1.14, "r²SCAN+rVV10": -1.59, "optB88-vdW": -1.07, "RPBE": 1.1}}, "rise_of_the_top_from_the_clean_face_eV": {"rev-vdW-DF2": 0.37, "r²SCAN+rVV10": 0.42, "optB88-vdW": 0.27, "RPBE": 0.59, "range": "0.32 eV, 78% of their mean size (0.15 eV without RPBE)", "signs": "agree"}, "rates": {"about": "By transition-state theory, at kT/h over the highest in free energy of the top and the two sides, with no tunnelling, diffusion or count of equivalent paths. Where two fragments meet, a constant is per site, and is to be multiplied by both coverages. The adsorbate's atoms vibrate harmonically on a rigid slab, with imaginary modes and those under 50 cm⁻¹ raised to that, which understates the entropy of what is loosely bound. They leave out the layer's own vibrations and the entropy of its arrangements. The products apart have no energy here, so no rise to them is counted.", "°C": [200, 300, 400], "forward": {"rev-vdW-DF2_zero_point_change_to_the_top_eV": -0.17, "rev-vdW-DF2_prefactor_over_the_top_at_300_°C_per_s": "3.1e+12", "log10_rate_constant_per_s": {"rev-vdW-DF2": [9.9, 10.4, 10.8], "r²SCAN+rVV10": [10.2, 10.7, 11.0], "optB88-vdW": [8.6, 9.4, 9.9], "RPBE": [6.7, 7.8, 8.5], "range": [3.5, 2.9, 2.5], "range_without_RPBE": [1.6, 1.3, 1.1]}}, "from_the_gas": {"about": "Of an ideal gas that is trapped at every collision, and then either leaves or takes this step, on 15 sites a nm². It assumes a free way to where the path begins, which may be a ready hole in the layer, so the real chance may be orders of magnitude lower.", "collisions_per_site_and_s_at_10_Pa": [4900.0, 4400.0, 4100.0], "log10_chance_per_collision_if_the_way_in_is_free": {"rev-vdW-DF2": [0.0, 0.0, 0.0], "r²SCAN+rVV10": [0.0, 0.0, 0.0], "optB88-vdW": [0.0, 0.0, 0.0], "RPBE": [-21.3, -18.4, -16.2], "range": [21.3, 18.4, 16.2], "range_without_RPBE": [0.0, 0.0, 0.0]}}}, "in_rev-vdW-DF2": {"apart": {"Rh(EtCp)(chd)*": "C to 1 Rh (×3)"}, "along_the_path": {"before": {"eV_against_the_top_on_the_structures_mesh": -0.44, "parting_C6–H8_Å": 1.12, "bonded": "C to 1 Rh (×2)"}, "top": {"eV_against_the_top_on_the_structures_mesh": 0.0, "parting_C6–H8_Å": 1.44, "bonded": "C to 1 Rh (×4); H to 1 Rh"}, "after": {"eV_against_the_top_on_the_structures_mesh": -0.74, "parting_C6–H8_Å": 2.47, "bonded": "C to 1 Rh (×5); H to 3 Rh"}}, "at_the_top": {"bonds_to_the_slab_Å": {"C6–Rh(s)": [2.34], "H8–Rh(s)": [1.65], "C10–Rh(s)": [2.2], "C12–Rh(s)": [2.29], "C16–Rh(s)": [2.3]}, "own_bonds_Å": {"C2–C6": 1.52, "Rh1–C9": 2.28, "C6–C9": 1.48, "Rh1–C10": 2.43, "C9–C10": 1.47, "Rh1–C12": 2.39, "C10–C12": 1.48, "Rh1–C14": 2.18, "C12–C14": 1.46, "Rh1–C16": 2.28, "C9–C16": 1.46, "C14–C16": 1.46, "Rh1–C18": 2.12, "Rh1–C20": 2.11, "C18–C20": 1.44, "Rh1–C22": 2.15, "C20–C22": 1.43, "C22–C24": 1.51, "C24–C27": 1.54, "Rh1–C30": 2.17, "C18–C30": 1.42, "C27–C30": 1.51}, "bader_charge_e": -0.0, "bader_charges_e": {"Rh1": 0.44, "C2": 0.03, "C6": -0.05, "C9": -0.09, "C10": -0.13, "C12": -0.13, "C14": -0.13, "C16": -0.16, "C18": -0.09, "C20": -0.09, "C22": -0.07, "C24": 0.06, "C27": 0.06, "C30": -0.08}, "work_function_eV": {"the_layer_alone": 4.13, "with_it": 3.42}, "wavenumbers_cm-1": "835i 31 34 49 59 74 84 85 119 133 159 165 209 234 245 254 284 322 344 361 407 428 440 459 510 511 535 558 586 611 700 727 740 775 785 799 815 817 836 857 865 883 908 938 945 963 972 992 1003 1005 1019 1036 1049 1102 1105 1129 1142 1167 1192 1223 1237 1249 1282 1286 1302 1321 1321 1347 1377 1389 1405 1414 1418 1424 1447 1449 1803 2892 2905 2907 2918 2952 2974 2974 2993 3031 3034 3056 3074 3083 3086 3100 3145", "to_the_nearest_spectators_Å": ["H17–H(l) 2.04", "H7–H(l) 2.40"], "structure_Å": "Rh1 0.00 0.00 4.05; C2 0.85 -3.47 2.91; H3 1.81 -3.26 2.41; H4 0.94 -3.19 3.98; H5 0.70 -4.56 2.85; C6 -0.30 -2.73 2.25; H7 -1.26 -2.95 2.76; H8 -0.77 -3.64 1.25; C9 -0.16 -1.26 2.15; C10 -1.25 -0.29 1.98; H11 -2.27 -0.49 2.32; C12 -0.65 1.06 2.02; H13 -1.21 1.95 2.31; C14 0.78 0.89 2.22; H15 1.51 1.70 2.32; C16 1.10 -0.52 2.12; H17 2.07 -0.96 2.34; C18 -0.97 -0.21 5.91; H19 -2.06 -0.27 5.95; C20 -0.30 1.06 5.85; H21 -0.86 2.00 5.84; C22 1.10 0.98 5.62; H23 1.61 1.91 5.35; C24 1.96 -0.06 6.30; H25 2.91 -0.17 5.75; H26 2.24 0.30 7.31; C27 1.23 -1.42 6.39; H28 1.82 -2.21 5.91; H29 1.12 -1.73 7.45; C30 -0.14 -1.35 5.75; H31 -0.64 -2.31 5.59; Rh(s) -0.15 -2.87 -0.08; Rh(s) -1.54 -0.53 -0.18; Rh(s) -0.18 1.79 -0.11; Rh(s) 1.23 -0.55 -0.18; H(l) 4.01 -0.38 2.11; H(l) -3.37 -3.99 2.30"}}, "notes": ["In RPBE the reactant lies above the free molecule at this structure, so barriers and rates from that state mean little there."], "doubts": ["The barrier to getting through the layer from the gas has no estimate here, and may be what limits this step."], "run_times": ["a search for a fragment's layers with the learned potential PET-MAD (196 atoms): 5,414 s on 16 vCPUs (AMD EPYC).", "anneals by molecular dynamics, and relaxations with a learned potential, and not DFT (132 atoms): 115 s on one shared H100.", "relaxations with a learned potential, and not DFT (132 atoms): 2 s on one shared H100.", "rev-vdW-DF2 relaxation of a slab in our DFT code, 4 runs (132 atoms): 278 to 805 s each on 16 vCPUs (AMD EPYC).", "rev-vdW-DF2 single point on a slab in our DFT code, with a search for lower electronic states, 3 runs (132 to 163 atoms): 97 to 1,802 s each on 16 vCPUs (AMD EPYC).", "a search for a fragment's poses with the learned potential PET-MAD (131 atoms): 1,600 s on 16 vCPUs (AMD EPYC).", "a search for a step's saddles with the learned potential PET-MAD, 2 runs (131 to 163 atoms): 827 to 1,050 s each on 16 vCPUs (AMD EPYC).", "a search for a fragment's poses among spectators with the learned potential PET-MAD (163 atoms): 739 s on 16 vCPUs (AMD EPYC).", "rev-vdW-DF2 search for a saddle and its ends in our DFT code, with the learned potential PET-MAD choosing the steps (163 atoms): 2,537 s on 16 vCPUs (AMD EPYC).", "r²SCAN+rVV10 single point on a slab in our DFT code, with a search for lower electronic states, 2 runs (132 to 163 atoms): 526 to 724 s each on 16 vCPUs (AMD EPYC, Intel Xeon).", "optB88-vdW single point on a slab in our DFT code, with a search for lower electronic states, 2 runs (132 to 163 atoms): 224 to 244 s each on 16 vCPUs (AMD EPYC).", "RPBE single point on a slab in our DFT code, with a search for lower electronic states, 2 runs (132 to 163 atoms): 97 to 162 s each on 16 vCPUs (AMD EPYC).", "rev-vdW-DF2 force constants of an adsorbate by finite differences in our DFT code, 6 runs (163 atoms): 1,484 to 2,440 s each on 16 vCPUs (AMD EPYC, Intel Xeon)."]}